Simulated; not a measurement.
{"formula": "Zn2SiTe4", "space_group": "I-42m", "property": "band gap under pressure", "method": {"name": "r²SCAN+rVV10, from cells of slightly less and more volume with the shape and atoms relaxed, at 0 K", "program": "dft", "known_error": "In our tests of r²SCAN on nine mostly stiff crystals without moments, the gap's dE/d ln V was on average 1.0 eV from the measured one and its dE/dP 7 meV per GPa, though a soft crystal's error per GPa can be many times that."}, "notes": ["The slopes leave out spin–orbit coupling, which can change them.", "The remaining notes are on the crystal's structure and ground state.", "The gap in r²SCAN+rVV10 is typically 20 to 30% too narrow, by our tests.", "With spin–orbit coupling a gap in r²SCAN+rVV10 is usually too narrow, so it needn't be nearer the real one than the gap without."], "caution": "Some of these results are doubtful; see the notes after them.", "values": {"gap_slope_with_pressure_meV_per_GPa": null, "gap_slope_with_log_volume_eV": null, "least_direct_gap_slope_with_log_volume_eV": 1.22, "hydrostatic_bulk_modulus_GPa": 35.8}, "structure": {"cell": {"a": 6.09, "c": 11.241}, "sites": [["Zn", "4d", 0, 0.5, 0.25], ["Si", "2a", 0, 0, 0], ["Te", "8i", 0.2474, 0.2474, 0.3856]], "relaxed_in": "r²SCAN+rVV10", "starting_structure": "a calculated one, made by putting other elements into a structure from the Materials Project or the Crystallography Open Database and relaxing it with the learned potential PET-OMat"}, "ground_state": {"method": "r²SCAN+rVV10", "program": "dft", "energy_above_hull_meV_per_atom": 13, "band_gap_eV": 1.54, "band_gap_with_spin_orbit_eV": 1.28, "magnetic_order": "none"}, "notes_on_the_results": {"notes": ["With 2% less and more volume (steps of 0.02 in ln V), and the shape and atoms relaxed, the pressure changes by +0.74 and −0.69 GPa, which is a bulk modulus of 35.8 GPa. Each 1% of volume changes a by 0.39% and c by 0.21%.", "The r²SCAN+rVV10 gap changes by −78 meV when squeezed and by +55 meV when stretched. Those make no single slope. The squeezed side alone gives a dE/d ln V of 3.89 eV and the stretched side 2.75, and neither counts as a result.", "The least direct gap changes by −26 meV when squeezed and by +23 meV when stretched, so its dE/d ln V is 1.22 eV and its dE/dP is −34.0 meV per GPa."]}, "run_times": {"this_property": ["r²SCAN+rVV10 relaxation in a fixed cell, 5 runs (7 atoms, 200 k-points): from 5 s (1 step) to 14 s (4 steps) on 16 vCPUs (AMD EPYC), summing to 51 s.", "r²SCAN+rVV10 single point with band energies, 3 runs (7 atoms, 75 k-points, bands at 37 k-points): 12 s each on 4 vCPUs (AMD EPYC), summing to 36 s.", "Together these used 16 vCPU-minutes."]}}